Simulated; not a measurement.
{"formula": "La2TiPd3Sb4", "space_group": "P-4m2", "property": "plasma frequency and Fermi velocity", "method": {"name": "r²SCAN", "program": "The DFT code and BoltzTraP2 26.3.1", "known_error": "In our tests on 28 metals, its plasma frequencies missed the measured ones by 13% in the median and were mostly too high, most of all in the magnets Fe and FeSn, at 1.7 and 2.6 times the measured."}, "notes": ["BoltzTraP2 interpolated the bands from 1440 irreducible k-points. The sums over the Fermi surface are at 300 K, without spin–orbit coupling. The plasma frequency is Drude's, unscreened. All electrons are taken to have one mean free path λ, which isn't calculated. Correlations that make electrons heavier are left out.", "These are the figures of the magnetic order that is given, and can change much with that order.", "The remaining notes are on the crystal's structure and ground state.", "r²SCAN can give a metal moments that are too large, or that the real one lacks, and can choose the wrong order."], "values": {"plasma_frequency_eV": 2.79, "rms_fermi_velocity_1e5_m_per_s": 4.32, "resistivity_times_mean_free_path_1e-16_ohm_m2": 36.1, "lowest_plasma_frequency_eV": 0.96, "highest_plasma_frequency_eV": 3.34, "resistivity_times_mean_free_path_along_best_axis_1e-16_ohm_m2": 26.6, "resistivity_times_mean_free_path_along_worst_axis_1e-16_ohm_m2": 126, "spin_polarisation_of_current_percent": -50}, "structure": {"cell": {"a": 4.553, "c": 11.292}, "sites": [["La", "2g", 0, 0.5, 0.2548], ["Ti", "1a", 0, 0, 0], ["Pd", "1b", 0.5, 0.5, 0], ["Pd", "2g", 0, 0.5, 0.6297], ["Sb", "1c", 0.5, 0.5, 0.5], ["Sb", "1d", 0, 0, 0.5], ["Sb", "2g", 0, 0.5, 0.8622]], "relaxed_in": "r²SCAN", "starting_structure": "a calculated one from the Alexandria database"}, "ground_state": {"method": "r²SCAN", "program": "dft", "energy_above_hull_meV_per_atom": 99, "magnetic_order": "ferromagnetic"}, "notes_on_the_results": {"notes": ["The plasma frequency is 3.34 eV in the ab plane and 0.96 along c, with a root mean square of 2.79.", "The resistivity times λ is 26.6 × 10⁻¹⁶ Ω m² in the ab plane and 126 along c, with a harmonic mean of 36.1.", "The mean plasma frequency is 1.40 eV for the majority spin and 2.41 eV for the minority spin, which add in squares. In these sums the two spins have 0.25 and 0.13 states per eV and atom, with root-mean-square velocities of 2.67 and 6.42 × 10⁵ m/s. With one relaxation time, the current's spin polarisation is 50%, in favour of the minority spin."]}, "run_times": {"this_property": ["r²SCAN single point with band energies, 11 runs (10 atoms, 512 k-points, spin-polarised): from 33 s (bands at 40 k-points) to 2.4 min (bands at 480 k-points) on 16 vCPUs (Intel Xeon), summing to 18 min.", "BoltzTraP2, band interpolation and Boltzmann transport, 5 runs (10 atoms, 11 bands): from 3 s (40 irreducible k-points) to 17 s (1,440 irreducible k-points) on 4 vCPUs (AMD EPYC), summing to 38 s.", "Together these used 4.8 vCPU-hours."]}}